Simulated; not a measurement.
{"material": "amorphous SiO₂/largely crystalline HfO₂ with an oxide layer of 75% Bi and 25% La", "family": "dipole layers between amorphous silica and largely crystalline hafnia", "design": {"dopant": "La", "codopant": "Bi", "share": 75}, "added_cations_1e14_per_cm2": {"Bi": 5.44, "La": 1.81}, "method": "Learned potentials made this structure. NEP89 quenched the two films, and PET-MAD relaxed them, and then, with every mass set to 25 u, melted the middle of the stack at 5000 K, held it at 3200 K for 4.5 ps, cooled it to 1400 K in 9 ps and then to 100 K, and relaxed it. r²SCAN at 500 eV (PAW, Γ point, dipole correction) then relaxed it for up to 12 steps, towards 0.12 eV/Å. Atoms tagged 0 stayed where the potentials put them, and those tagged 2 moved as one body. The undoped stacks' and crystalline oxides' values were calculated beforehand in the DFT code, with the same PAW files. A threshold shift is the vacuum step of a blank, which is the same stack with a layer of HfO₂, less this stack's.", "check_against_measurements": "This method missed its check: for six elements, differences between mean shifts were 0.32 V off, where 0.25 was allowed and predicting no change gives 0.44. That supports a large change's direction, and not its size. The other quantities are unchecked. No measured shift was compared for Bi.", "limits": "There is no silicon channel, gate metal or fixed charge, and the layer was put at the interface by hand. The potentials have no explicit long-range electrostatics. PET-MAD's energies favour large dipoles more than r²SCAN's do, so it probably exaggerates differences between layers. The slab's free faces can set its gap. The melt's height is fixed by an assumed volume for each oxide, which the added thickness mostly repeats.", "note": "This is one small glass. Its step scatters from glass to glass by 0.6 to 1.2 V, depending on the layer, so only the mean of many is a prediction. A state's shares are as the DFT code divides it among the atoms, and another division would give other shares.", "zero_of_the_shifts": "The blank only adds HfO₂ to HfO₂, which should shift nothing, yet its vacuum step lies 0.26 ± 0.05 V from that of the stack with no layer, for an unknown cause. So the zero of these shifts is unsure by about that much, and those from the blank were mostly more negative than the measured ones.", "threshold_shift_of_all_cells_V": {"mean": -0.705, "standard_error": 0.06, "cells": 126, "mean_from_the_stack_with_no_layer": -0.448}, "r2SCAN": {"vacuum_step_hafnia_less_silica_eV": -1.157, "slab_gap_eV": 3.753, "highest_filled_state_shares": {"O": 0.84, "Si": 0.01, "Hf": 0.03, "Bi": 0.11, "La": 0.01}, "lowest_empty_state_shares": {"O": 0.44, "Si": 0.02, "Hf": 0.01, "Bi": 0.52, "La": 0.01}, "threshold_shift_V": -0.469, "largest_force_left_eV_per_angstrom": 0.454, "dopants": {"Bi": {"effective_coordination_number": 3.75, "oxygen_bond_angstrom": 2.202, "share_of_its_oxygens_on_Si": 0.45, "share_of_its_oxygens_on_Hf": 0.5}, "La": {"effective_coordination_number": 5.31, "oxygen_bond_angstrom": 2.451, "share_of_its_oxygens_on_Si": 0.33, "share_of_its_oxygens_on_Hf": 0.58}}, "Si_O_Si_bridges": 43, "oxygens_on_one_Si": 10, "O_O_bonds": 0}, "structure_from_the_learned_potentials": {"cell_angstrom": [10.5, 10.5, 30.0], "elements": "O Si O O O O O O O O O O O Si Si Si O O Si Si O O O O Si Si O Si Si O Si O Si O O O O Si O Si Si O O O Si O O O O O Si O O O O O O O Si O Si O Si O O Si Si Si Si O O O O Hf O O O Hf O O O Hf O O Hf O O Hf Hf O O Hf O O O O Hf O O O O Hf Hf O Hf O Hf Hf O Hf O O O Hf O O Hf O O Hf O O O Hf Hf O Hf O O O O Hf Hf O O Hf O O O O O Hf O O O Bi O O La O O Bi La Bi Bi O O O Bi O O O Bi O", "tags": "10011000111011110011001000001110011011000111110101101001111000011100110012112122211122112221111112212122222121121222112122112111221221122111222111111111111111111111", "positions_angstrom": [[7.676, 0.135, 11.813], [8.002, 7.991, 6.246], [7.133, 3.147, 7.617], [7.799, 6.588, 9.696], [10.198, 6.392, 11.444], [8.863, 3.274, 5.709], [6.727, 7.056, 5.859], [1.797, 2.548, 8.696], [8.457, 8.134, 12.491], [2.464, 6.202, 14.235], [1.956, 8.406, 12.844], [3.029, 1.208, 6.782], [10.176, 10.015, 12.135], [10.282, 1.793, 14.923], [0.73, 5.121, 11.266], [1.567, 7.588, 14.172], [7.755, 9.486, 5.584], [6.931, 1.698, 5.36], [4.603, 3.351, 12.041], [3.008, 9.582, 12.407], [6.109, 5.636, 7.992], [7.339, 0.576, 7.72], [0.21, 4.134, 10.07], [2.779, 5.827, 8.597], [5.842, 5.8, 6.405], [6.678, 1.872, 8.487], [9.803, 2.257, 8.164], [6.895, 0.259, 6.161], [4.725, 9.298, 9.796], [10.467, 7.202, 14.026], [9.43, 6.867, 12.806], [10.271, 7.116, 8.377], [10.006, 3.238, 6.846], [2.124, 0.388, 11.926], [6.965, 4.544, 15.174], [5.298, 10.439, 6.164], [4.951, 6.006, 10.251], [6.506, 1.041, 11.135], [10.113, 4.796, 7.292], [2.876, 5.554, 6.998], [8.895, 7.682, 9.035], [7.177, 2.016, 10.008], [0.625, 4.358, 12.679], [5.567, 0.028, 10.371], [8.788, 9.446, 11.588], [3.853, 9.976, 13.704], [8.03, 8.326, 7.83], [3.972, 3.766, 10.56], [1.516, 6.285, 6.413], [9.797, 3.407, 15.062], [0.585, 0.832, 12.008], [4.183, 9.732, 8.329], [8.875, 0.982, 15.074], [0.881, 2.665, 6.197], [4.234, 6.1, 6.274], [9.061, 8.908, 10.083], [1.846, 8.305, 15.601], [3.694, 8.979, 11.01], [3.5, 5.282, 10.037], [3.01, 3.944, 6.804], [10.464, 6.344, 6.953], [6.355, 4.455, 5.589], [4.367, 0.51, 7.367], [2.257, 5.649, 11.031], [0.163, 1.602, 10.641], [6.184, 6.579, 9.333], [2.219, 2.569, 7.116], [7.271, 3.165, 6.004], [0.34, 2.634, 9.423], [5.759, 8.134, 9.383], [9.401, 7.14, 5.947], [5.075, 1.674, 8.27], [7.494, 7.162, 20.823], [9.173, 10.007, 24.212], [5.583, 7.132, 18.958], [0.48, 7.135, 20.984], [5.673, 8.543, 22.819], [9.18, 5.747, 20.403], [2.173, 0.766, 22.632], [2.174, 3.292, 22.821], [7.424, 0.8, 24.588], [7.494, 8.194, 18.945], [0.407, 9.894, 21.004], [3.823, 9.982, 20.564], [7.422, 7.425, 23.109], [3.921, 6.051, 24.58], [7.352, 4.583, 20.664], [3.883, 3.172, 19.139], [2.173, 10.008, 24.214], [3.924, 8.859, 24.64], [9.171, 0.761, 22.629], [5.529, 0.665, 20.564], [7.437, 1.67, 20.924], [5.675, 4.339, 18.442], [0.423, 1.908, 21.045], [9.424, 7.138, 18.916], [7.448, 3.139, 19.174], [3.923, 0.801, 24.584], [2.173, 8.541, 22.821], [6.126, 9.616, 19.452], [5.674, 6.017, 22.627], [2.264, 5.851, 20.431], [3.923, 2.176, 23.113], [9.173, 3.286, 22.824], [5.673, 4.76, 24.209], [7.42, 3.611, 24.639], [3.922, 7.427, 23.11], [0.385, 8.597, 19.514], [7.422, 8.859, 24.636], [4.08, 8.578, 19.156], [2.548, 4.751, 18.632], [0.424, 3.608, 24.639], [8.784, 4.682, 18.6], [5.674, 10.01, 24.212], [9.175, 8.538, 22.821], [0.42, 6.049, 24.589], [9.338, 0.76, 20.545], [3.926, 7.17, 20.96], [9.176, 6.01, 22.628], [2.06, 0.657, 20.477], [2.167, 6.015, 22.63], [3.924, 3.61, 24.638], [4.005, 4.641, 20.646], [5.516, 3.383, 16.5], [0.422, 7.421, 23.114], [1.066, 1.465, 15.806], [5.658, 5.796, 20.466], [4.378, 4.774, 15.477], [0.424, 8.858, 24.64], [7.422, 6.052, 24.58], [3.892, 1.956, 20.951], [2.173, 4.759, 24.212], [7.422, 2.173, 23.114], [0.711, 5.642, 16.726], [3.823, 2.629, 17.134], [0.423, 2.173, 23.113], [5.673, 3.293, 22.818], [9.199, 2.054, 19.024], [0.46, 4.694, 20.239], [2.114, 2.139, 19.099], [5.676, 0.767, 22.632], [9.173, 4.758, 24.212], [0.421, 0.798, 24.584], [1.751, 9.91, 18.87], [9.001, 9.644, 19.287], [0.549, 3.505, 18.396], [0.229, 1.717, 13.323], [2.207, 7.372, 18.972], [3.271, 0.256, 15.872], [4.115, 9.282, 17.356], [7.436, 2.733, 17.13], [8.22, 3.683, 13.631], [8.946, 5.978, 16.602], [2.595, 6.487, 16.86], [5.54, 5.889, 14.176], [5.615, 4.514, 12.626], [5.71, 1.507, 15.588], [5.609, 2.035, 12.043], [1.97, 4.071, 14.289], [8.44, 5.761, 13.458], [7.641, 7.748, 17.046], [5.662, 1.927, 19.054], [7.39, 0.71, 16.54], [3.398, 3.116, 13.076]]}, "structure_after_r2SCAN": {"cell_angstrom": [10.5, 10.5, 30.0], "elements": "O Si O O O O O O O O O O O Si Si Si O O Si Si O O O O Si Si O Si Si O Si O Si O O O O Si O Si Si O O O Si O O O O O Si O O O O O O O Si O Si O Si O O Si Si Si Si O O O O Hf O O O Hf O O O Hf O O Hf O O Hf Hf O O Hf O O O O Hf O O O O Hf Hf O Hf O Hf Hf O Hf O O O Hf O O Hf O O Hf O O O Hf Hf O Hf O O O O Hf Hf O O Hf O O O O O Hf O O O Bi O O La O O Bi La Bi Bi O O O Bi O O O Bi O", "tags": "10011000111011110011001000001110011011000111110101101001111000011100110012112122211122112221111112212122222121121222112122112111221221122111222111111111111111111111", "positions_angstrom": [[7.778, 0.123, 11.841], [8.002, 7.991, 6.246], [7.133, 3.147, 7.617], [7.807, 6.59, 9.725], [10.305, 6.406, 11.302], [8.863, 3.274, 5.709], [6.727, 7.056, 5.859], [1.797, 2.548, 8.696], [8.577, 8.111, 12.497], [2.609, 5.944, 13.917], [2.028, 8.206, 12.665], [3.029, 1.208, 6.782], [10.289, 9.985, 12.092], [10.442, 1.546, 14.73], [0.74, 5.06, 11.177], [1.706, 7.319, 13.976], [7.755, 9.486, 5.584], [6.931, 1.698, 5.36], [4.677, 3.205, 11.751], [3.082, 9.422, 12.319], [6.109, 5.636, 7.992], [7.339, 0.576, 7.72], [0.152, 4.114, 9.995], [2.779, 5.827, 8.597], [5.842, 5.8, 6.405], [6.678, 1.872, 8.487], [9.803, 2.257, 8.164], [6.895, 0.259, 6.161], [4.838, 9.214, 9.71], [10.579, 6.964, 13.9], [9.512, 6.792, 12.677], [10.271, 7.116, 8.377], [10.006, 3.238, 6.846], [2.257, 0.164, 11.624], [7.245, 4.292, 14.853], [5.298, 10.439, 6.164], [4.966, 6.02, 10.301], [6.593, 0.914, 11.05], [10.113, 4.796, 7.292], [2.876, 5.554, 6.998], [8.895, 7.682, 9.035], [7.237, 1.991, 9.994], [0.506, 4.273, 12.578], [5.911, -0.197, 10.161], [8.882, 9.431, 11.592], [3.736, 9.844, 13.703], [8.03, 8.326, 7.83], [4.134, 3.706, 10.257], [1.516, 6.285, 6.413], [9.853, 3.112, 14.832], [0.786, 0.72, 11.878], [4.183, 9.732, 8.329], [9.2, 0.532, 14.595], [0.881, 2.665, 6.197], [4.234, 6.1, 6.274], [9.083, 8.908, 10.075], [1.974, 7.969, 15.427], [3.955, 8.871, 11.02], [3.556, 5.233, 9.975], [3.01, 3.944, 6.804], [10.464, 6.344, 6.953], [6.355, 4.455, 5.589], [4.367, 0.51, 7.367], [2.308, 5.444, 11.003], [0.229, 1.582, 10.628], [6.2, 6.525, 9.336], [2.219, 2.569, 7.116], [7.271, 3.165, 6.004], [0.341, 2.609, 9.4], [5.723, 8.024, 9.125], [9.401, 7.14, 5.947], [5.075, 1.674, 8.27], [7.931, 6.507, 20.349], [9.6, 9.342, 23.724], [6.082, 6.454, 18.467], [0.865, 6.51, 20.504], [6.1, 7.878, 22.33], [9.606, 5.109, 19.927], [2.6, 0.101, 22.144], [2.601, 2.626, 22.332], [7.85, 0.135, 24.099], [7.93, 7.583, 18.477], [0.858, 9.259, 20.523], [4.183, 9.361, 20.018], [7.849, 6.76, 22.62], [4.348, 5.386, 24.091], [7.791, 3.909, 20.235], [4.307, 2.577, 18.679], [2.6, 9.343, 23.725], [4.351, 8.194, 24.151], [9.598, 0.095, 22.141], [5.917, 0.03, 20.093], [7.858, 1.005, 20.429], [6.079, 3.749, 18.084], [0.851, 1.284, 20.545], [9.835, 6.532, 18.422], [7.834, 2.5, 18.715], [4.35, 0.136, 24.095], [2.6, 7.876, 22.333], [6.523, 8.959, 19.022], [6.101, 5.352, 22.138], [2.659, 5.221, 19.961], [4.35, 1.511, 22.624], [9.6, 2.621, 22.335], [6.1, 4.095, 23.72], [7.847, 2.945, 24.15], [4.348, 6.762, 22.622], [0.776, 7.989, 19.024], [7.849, 8.194, 24.147], [4.632, 7.88, 18.755], [3.056, 4.244, 18.126], [0.851, 2.942, 24.15], [9.16, 4.074, 18.126], [6.101, 9.344, 23.724], [9.602, 7.873, 22.332], [0.847, 5.384, 24.1], [9.758, 0.133, 20.063], [4.386, 6.514, 20.467], [9.603, 5.345, 22.139], [2.458, 0.056, 19.97], [2.594, 5.35, 22.141], [4.351, 2.945, 24.15], [4.396, 3.987, 20.226], [5.883, 2.939, 15.956], [0.85, 6.756, 22.625], [1.043, 1.263, 15.845], [6.092, 5.095, 19.978], [4.621, 4.418, 15.168], [0.851, 8.192, 24.152], [7.849, 5.386, 24.091], [4.277, 1.312, 20.47], [2.6, 4.094, 23.723], [7.849, 1.508, 22.625], [1.141, 5.095, 16.234], [4.317, 1.985, 16.66], [0.85, 1.508, 22.624], [6.1, 2.628, 22.33], [9.63, 1.466, 18.556], [0.893, 4.078, 19.78], [2.543, 1.537, 18.559], [6.103, 0.102, 22.143], [9.6, 4.093, 23.724], [0.848, 0.133, 24.096], [1.937, 9.458, 18.258], [9.386, 9.036, 18.852], [0.872, 2.826, 17.891], [0.707, 1.576, 13.258], [2.605, 6.847, 18.592], [3.062, -0.338, 16.008], [4.401, 8.594, 16.98], [7.718, 2.109, 16.691], [8.477, 3.51, 13.22], [9.353, 5.475, 16.145], [3.003, 5.976, 16.518], [5.783, 5.625, 13.919], [5.815, 4.232, 12.363], [6.288, 1.462, 14.625], [5.465, 1.769, 11.804], [2.051, 3.834, 14.063], [8.501, 5.63, 13.176], [8.032, 7.25, 16.568], [6.051, 1.306, 18.626], [7.503, 0.211, 15.762], [3.369, 3.09, 12.649]]}, "run_times": ["melt and quench of 2 cells with the learned potential PET-MAD, 64 runs (164 atoms): 2,636 to 8,797 s each on 4 vCPUs (AMD EPYC, Intel Xeon).", "r²SCAN relaxation, 127 runs (164 atoms): 116 to 1,249 s each on 16 vCPUs (AMD EPYC, Intel Xeon).", "HSE06 single point, 4 runs (164 atoms): 659 to 1,110 s each on 16 vCPUs (Intel Xeon)."]}